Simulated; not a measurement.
{"formula": "Pd8CuBi2", "space_group": "C2/m", "property": "relaxed structure and formation energy", "method": {"name": "r²SCAN", "program": "dft", "known_error": "On alloys and other crystals with few anions or none in our tests, it missed measured formation enthalpies by 0.05 eV per atom and volumes by 1.5% on average. Its competing phases and elements may have used any of our builds. Put on one zero, their energies agreed within 0.13 meV per atom in nine of ten, but about one magnetic run in fifty ended in another state."}, "notes": ["A learned potential took the relaxation's first steps, and DFT finished it. No distortion of lower symmetry was looked for, except any that an order of spins or orbitals brings, so the crystal may be unstable against one.", "The values with spin–orbit coupling rest on a further run, with no atom moved. All the others leave it out. In our tests on four compounds of Pb, formation energies lay 0.12 eV per atom below measured enthalpies on average without the coupling, and 0.03 below with it.", "The hull is built from a list of measured and predicted phases of these elements, in the same method. Most of those were relaxed by a learned potential and then loosely by DFT, which in a few left the potential's cell as it was.", "In our tests the cohesive energies of 22 transition metals missed by 0.4 eV per atom on average, and a compound carries its elements' errors in proportion.", "Without spin–orbit coupling, which lowers free atoms of Tl, Pb, Bi and Po, the cohesive energy is too high.", "The states at the Fermi level are averaged over about 0.1 eV.", "A label such as Pd1 counts that element's sites, in the structure's order.", "The formation energy is relative to fcc Pd (ferromagnetic in r²SCAN, unlike the real metal; the moments lower that metal by about 10 meV per Pd atom), fcc Cu and rhombohedral Bi.", "Our list of phases has no other structure of this formula, so none was compared."], "structure": {"cell": {"a": 14.572, "b": 4.183, "c": 5.988, "beta": 100.26}, "sites": [["Pd", "4i", 0.0868, 0, 0.4434], ["Pd", "4i", 0.1705, 0, 0.9041], ["Pd", "4i", 0.2796, 0, 0.3596], ["Pd", "4i", 0.4599, 0, 0.2642], ["Cu", "2a", 0, 0, 0], ["Bi", "4i", 0.3556, 0, 0.8109]], "relaxed_in": "r²SCAN", "before_relaxation": {"source": "a calculated one from the Alexandria database", "space_group": "C2/m", "cell": {"a": 14.722, "b": 4.215, "c": 6.086, "beta": 100.59}, "sites": [["Pd", "4i", 0.087, 0, 0.4443], ["Pd", "4i", 0.1707, 0, 0.9044], ["Pd", "4i", 0.2796, 0, 0.3598], ["Pd", "4i", 0.4595, 0, 0.2647], ["Cu", "2a", 0, 0, 0], ["Bi", "4i", 0.3555, 0, 0.8103]]}}, "values": {"formation_energy_eV_per_atom": -0.176, "energy_above_hull_meV_per_atom": 33, "cohesive_energy_eV_per_atom": 3.93, "band_gap_eV": 0.0, "states_at_fermi_level_per_eV_per_atom": 0.47, "unenhanced_sommerfeld_coefficient_mJ_per_K2_per_mol_of_atoms": 1.1, "density_g_per_cm3": 12.33, "volume_Å3_per_atom": 16.33, "magnetic_order": "none", "formation_energy_with_spin_orbit_eV_per_atom": -0.134, "band_gap_with_spin_orbit_eV": 0.0, "states_at_fermi_level_with_spin_orbit_per_eV_per_atom": 0.49, "dimensions_of_bonding": 3, "is_polar": false, "nearest_neighbours_Å": {"Pd–Cu": 2.65, "Pd–Bi": 2.73}, "neighbours": {"Pd1": "1 Cu at 2.73 Å, 9 Pd at 2.73 to 2.96 Å and 2 Bi at 2.80 Å [cuboctahedron]", "Pd2": "1 Cu at 2.65 Å, 3 Bi (2 at 2.77 and 1 at 2.85 Å) and 8 Pd at 2.79 to 3.18 Å", "Pd3": "3 Bi (1 at 2.73 and 2 at 2.93 Å) and 9 Pd at 2.79 to 2.96 Å [cuboctahedron]", "Pd4": "2 Cu at 2.75 Å, 8 Pd at 2.79 to 2.89 Å and 2 Bi at 2.80 and 2.86 Å [cuboctahedron]", "Cu": "8 Pd (2 at 2.65, 2 at 2.73 and 4 at 2.75 Å) and 4 Bi at 3.04 Å [cuboctahedron]", "Bi": "10 Pd at 2.73 to 2.93 Å and 2 Cu at 3.04 Å [cuboctahedron]"}, "lowest_mixture_of_other_formulas": [{"formula": "Pd3Bi", "space_group": "Pmma", "share_of_atoms": 0.364, "formation_energy_eV_per_atom": -0.239, "structure_is_from": "the Materials Project"}, {"formula": "Pd5Cu2Bi", "space_group": "I4/mmm", "share_of_atoms": 0.364, "formation_energy_eV_per_atom": -0.189, "structure_is_by_analogy": true}, {"formula": "Pd5Bi", "space_group": "C2/m", "share_of_atoms": 0.273, "formation_energy_eV_per_atom": -0.195, "structure_is_from": "Alexandria"}], "energy_above_that_mixture_meV_per_atom": 33}, "notes_on_the_results": {"notes": ["No lower state came from starting with parallel spins."]}, "run_times": {"relaxation_and_ground_state": ["The learned potential PET-MAD, first guess at the structure, which DFT may not use (11 atoms): 21 s on 4 vCPUs (Intel Xeon).", "r²SCAN single point, 2 runs (11 atoms): 17 s (72 k-points, spin-polarised) and 29 s (200 k-points, light settings) on 4 vCPUs (Intel Xeon).", "r²SCAN single point, 3 runs (11 atoms): from 8 s to 11 s (both of those: 200 k-points, spin-polarised, light settings) on 16 vCPUs, summing to 28 s.", "r²SCAN relaxation, 2 runs (11 atoms): 15 s (225 k-points, 6 steps) and 26 s (540 k-points, 4 steps) on 16 vCPUs.", "r²SCAN single point with band energies (11 atoms, 288 k-points, bands at 341 k-points): 18 s on 16 vCPUs (AMD EPYC).", "r²SCAN single point with density of states (11 atoms, 135 k-points, 1,080-point k-mesh for the density of states): 11 s on 16 vCPUs (Intel Xeon).", "r²SCAN+SOC single point with density of states (11 atoms, 135 k-points, 1,080-point k-mesh for the density of states): 42 s on 16 vCPUs (AMD EPYC).", "Together these used 42 vCPU-minutes."]}}